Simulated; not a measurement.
{"formula": "LiThNS", "space_group": "P4/nmm", "property": "orbital make-up of the electronic states", "method": {"name": "r²SCAN, with Löwdin's projections of the states", "program": "our DFT code", "known_error": "In our tests on 61 crystals, our DFT code and VASP agreed within 0.05 eV on a centre and 1 point on a share nine times in ten, but another choice of orbitals often changes a share by 10 to 60% of itself, and typically moves a centre by 0.1 eV, or by 0.3 for an early metal's d and 0.7 for a metal's p."}, "notes": ["Our DFT code projects the states on free atoms' orbitals, made orthogonal by Löwdin's method, and our own script averages over energy, so counts and shares are approximate.", "A shell's centre is the mean energy of the middle 80% of its filled states, over all its element's atoms, and its marks are the means around their 10% and 90% points. Its count includes its share of the bonds, so a formally empty shell has one too.", "What a shell has below the lowest energy that is counted, as in the 2s bands of N, O and F, is left out, so its count can be short.", "Energies are from the valence-band top, and states are counted down to −12 eV. A shell may have gaps between its marks, so its centre is a mean and needn't be a level. Weight in a distant band can pull a mark far out, and the centre too.", "The shares of the highest filled and the lowest empty state are means over any states that are degenerate with them. Those within 0.3 eV can differ, since a flatter band nearby can outweigh that state.", "In reality the 5f states of Th are much changed by spin–orbit coupling and by correlation, which are left out, so their figures are only a rough guide.", "The rest of the states lies in shells that aren't named, such as most elements' outer s, or in no orbital, as between the atoms. At the lowest empty state it is so large that the named shells are a poor description. Most metals' empty p shells aren't projected on, so their neighbours' counts and shares take in part of that weight.", "The d shell of Th is wide enough to take in part of the neighbours' states, so its weight in the filled states can be too high.", "The f shell of Th is empty in the free atom, so its count is mixed in from other states, and its weight in the filled states depends much on the projection.", "r²SCAN puts the empty f levels of Th too low, so their share of the lowest empty states can be too high.", "These states are calculated without spin–orbit coupling, which would split Th 5f and Th 6d.", "The remaining notes are on the crystal's structure and ground state.", "The gap in r²SCAN is typically 20 to 30% too narrow, by our tests."], "structure": {"origin_choice": 2, "cell": {"a": 4.009, "c": 8.775}, "sites": [["Li", "2a", 0.75, 0.25, 0], ["Th", "2c", 0.25, 0.25, 0.3657], ["N", "2b", 0.75, 0.25, 0.5], ["S", "2c", 0.25, 0.25, 0.8393]], "relaxed_in": "r²SCAN", "starting_structure": "a calculated one from the Alexandria database"}, "values": {"filled_shells": {"Th 6d": {"electrons_per_atom": 1.9, "centre_eV": -2.92, "lower_mark_eV": -9.4, "upper_mark_eV": -1.3}, "Th 5f": {"electrons_per_atom": 0.7, "centre_eV": -1.33, "lower_mark_eV": -5.0, "upper_mark_eV": -0.3}, "N 2p": {"electrons_per_atom": 3.8, "centre_eV": -1.62, "lower_mark_eV": -3.0, "upper_mark_eV": -0.3}, "S 3p": {"electrons_per_atom": 5.1, "centre_eV": -2.18, "lower_mark_eV": -3.4, "upper_mark_eV": -1.1}}, "shares_within_0.3_eV_of_the_valence_band_top_percent": {"N 2p": 65, "Th 5f": 16, "S 3p": 9, "Th 6d": 5, "the rest": 5}, "shares_within_0.3_eV_of_the_conduction_band_bottom_percent": {"Th 6d": 39, "Th 5f": 22, "N 2p": 3, "S 3p": 1, "the rest": 35}, "shares_of_the_highest_filled_state_percent": {"N 2p": 71, "Th 5f": 17, "Th 6d": 4, "S 3p": 3, "the rest": 5}, "shares_of_the_lowest_empty_state_percent": {"Th 6d": 28, "Th 5f": 7, "N 2p": 6, "the rest": 58}}, "ground_state": {"method": "r²SCAN", "program": "our DFT code", "energy_above_hull_meV_per_atom": 34, "magnetic_order": "none"}, "run_times": {"this_property": ["Our DFT code, r²SCAN single point with density of states (8 atoms, 108 k-points, 1,372-point k-mesh for the density of states): 9 s on 16 vCPUs (Intel Xeon)."]}}